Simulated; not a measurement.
{"formula": "LaBi3Te6", "space_group": "P2_1/m", "property": "point defect", "of": {"defect": "Bi vacancy", "site": ["Bi", "2e", 0.6028, 0.25, 0.1483]}, "method": {"name": "HSE06 supercell at one k-point, with the atoms held where r²SCAN+rVV10 left them after a search in PBEsol, and corrected for its size", "program": "VASP 6.6.1, with our DFT code for the band gap and the permittivities, and pydefect 0.10.1 for the correction"}, "notes": ["Charges from +1 to −3 were calculated, in a supercell of 60 atoms whose images lie 13.1 Å apart. There, at one mean-value k-point, away from Γ, VASP relaxed 34 defect structures with PBEsol, and then, with r²SCAN+rVV10, the best at each charge that the defect held. A relaxation stops, often at its first step in the second functional, once it is predicted to gain under 4 meV more in the first or 8 meV in the second, and that gain is counted. One that runs out of steps may have up to 50 meV left. The size correction (after Kumagai and Oba) uses a static permittivity of 25 to 43 by axis. Of three sites it is on the one that is lowest at a charge of −3, by 0.27 and 0.55 eV in PBEsol. Its other charges were started only there, and on another site its levels may differ.", "At a charge of −1 or above, the vacancy's holes can bond the anions around it in many ways. So further starting structures brought those anions together, or moved one towards the empty site. The most promising new structures, if any, were also relaxed in r²SCAN+rVV10, and count where it finds them clearly lower. A still lower one isn't ruled out.", "Only the nearest neighbours are listed, so longer bonds may be left out.", "The remaining notes are on the crystal's structure and ground state.", "The ground state's band edges weren't searched for again with spin–orbit coupling, so its gap with that may be too wide. The ground state's two gaps alone don't show whether spin–orbit coupling has inverted the bands.", "Without spin–orbit coupling, the gap in r²SCAN+rVV10 of a compound of Pb, Bi or Po can be far wider than the real one, as it is in PbTe and Bi₂Te₃.", "With spin–orbit coupling a gap in r²SCAN+rVV10 is usually too narrow, unless the bands are inverted, so it needn't be nearer the real one than the gap without."], "values": {"host_band_gap_eV": 1.13, "stable_charges": [1, -1, -3], "transition_levels": [{"charges": "+1/-1", "above_valence_band_eV": 0.27, "below_conduction_band_eV": 0.86}, {"charges": "-1/-3", "above_valence_band_eV": 0.5, "below_conduction_band_eV": 0.63}]}, "structure": {"cell": {"a": 13.141, "b": 4.403, "c": 13.132, "beta": 110.34}, "sites": [["La", "2e", 0.1959, 0.25, 0.0437], ["Bi", "2e", 0.3423, 0.25, 0.4501], ["Bi", "2e", 0.6028, 0.25, 0.1483], ["Bi", "2e", 0.9598, 0.25, 0.6953], ["Te", "2e", 0.1217, 0.25, 0.4759], ["Te", "2e", 0.2342, 0.25, 0.8005], ["Te", "2e", 0.5626, 0.25, 0.3862], ["Te", "2e", 0.6011, 0.25, 0.9201], ["Te", "2e", 0.7577, 0.25, 0.7478], ["Te", "2e", 0.9721, 0.25, 0.1081]], "relaxed_in": "r²SCAN+rVV10", "starting_structure": "a calculated one from the Alexandria database"}, "ground_state": {"method": "r²SCAN+rVV10", "program": "our DFT code", "energy_above_hull_meV_per_atom": 27, "magnetic_order": "none"}, "notes_on_the_results": {"notes": ["VASP then ran HSE06 on five of the defect's structures and on the perfect cell, with the atoms held. Those are the states that were stable in r²SCAN or might become so, and the hybrid hasn't tested any other charge. The valence-band top is the perfect cell's highest level, moved by r²SCAN's step from its k-point to the true top, and the gap of 1.1 eV is HSE06's by our DFT code. These values leave out spin–orbit coupling, which narrows the ground state's gap by 0.79 eV.", "As the Fermi level rises through the gap, the defect's charge goes from +1 to −1, then −3. (+1/−1) lies 0.27 eV above the valence-band top and 0.86 eV below the conduction-band bottom. It takes more than one electron at once (negative U), and there the charge 0 lies 0.26 eV higher by a hydrogen-like estimate. (−1/−3) lies 0.50 eV above the valence-band top and 0.63 eV below the conduction-band bottom. It takes more than one electron at once (negative U), and there the charge −2 lies 0.21 eV higher.", "Counting from the valence-band top, the study from r²SCAN+rVV10's energies, in the same gap, has (+1/−1) at 0.17 eV; (−1/−3) at 0.41 eV.", "At a charge of −3, its 6 nearest Te (at first 2.98 to 3.34 Å away) move by up to 0.2 Å inwards. At a charge of −1, its 6 nearest Te (at first 2.98 to 3.34 Å away) move by up to 0.7 Å inwards, and two Te have formed a bond of 2.81 Å. At a charge of +1, one Te atom nearby moves 1.0 Å away from the site, and then has 1 Te at 2.89 Å, 2 Bi at 3.04 to 3.21 Å and 1 La at 3.32 Å, while 2 other Te atoms move 0.8 Å towards the site, and 4 atoms have between them formed 2 Te–Te bonds of 2.78 to 2.89 Å."], "on_the_method": {"known_error": "This sort of defect wasn't checked systematically, but donors' levels deeper than 0.1 eV were 0.3 eV from measured ones on average, and anion vacancies' 0.5 eV."}}, "run_times": {"this_property": ["Our DFT code, r²SCAN single point (20 atoms, 18 k-points): 17 s on 4 vCPUs (AMD EPYC).", "Our DFT code, r²SCAN single point (20 atoms, 56 k-points): 16 s on 16 vCPUs (AMD EPYC).", "Our DFT code, r²SCAN single point with band energies, 4 runs (20 atoms): from 13 s (36 k-points, bands at 4 k-points) to 28 s (18 k-points, bands at 45 k-points) on 16 vCPUs (AMD EPYC), summing to 90 s.", "Our DFT code, HSE06 single point with band energies (20 atoms, 18 k-points, bands at 3 k-points): 6.2 min on 32 vCPUs (AMD EPYC).", "Our DFT code, r²SCAN DFPT Γ-point phonons, permittivity and Born charges with their ground state (20 atoms, 36 k-points, 256-point k-mesh for the field's response in a reduced basis): 54 min on 16 vCPUs (AMD EPYC).", "Our DFT code, r²SCAN DFPT permittivity and Born charges with their ground state (20 atoms, 140 k-points, further k-points of its own for the field's response): 6.6 min on 16 vCPUs (AMD EPYC).", "pydefect, finite-size charge corrections, 40 runs: 2 to 5 s each on 4 vCPUs, summing to 1.9 min.", "Its runs, timed or not, include those on the perfect crystal, and the semilocal search for the defect's structures."]}}